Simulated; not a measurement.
{"formula": "AgGaSiS4", "space_group": "I-4", "property": "Bader charges", "method": {"name": "r²SCAN, with Bader's analysis of the density", "program": "our DFT code", "known_error": "In our tests on over 100 crystals, our DFT code's and VASP's mean charges of an element differed by 0.01 e in the median, and by about 0.3 e at most, in perchlorates, where our DFT code's match a calculation with all the electrons."}, "notes": ["A Bader charge is not an oxidation state: in a salt it's usually smaller, and in an alloy it also counts how the atoms share the space.", "Our own script averages the atoms' charges, and gives any maximum of the density on a bond between two like atoms of a non-metal or metalloid to those atoms.", "The remaining notes are on the crystal's structure and ground state.", "r²SCAN puts Cu's and Ag's filled d levels too high, so such a compound's gap is typically 0.6 to 1.1 eV too narrow, and can close."], "values": {"mean_charges_e": {"Ag": 0.46, "Ga": 1.33, "Si": 2.68, "S": -1.12}, "mean_basin_volumes_Å3": {"Ag": 21.2, "Ga": 12.6, "Si": 5.8, "S": 28.8}}, "structure": {"cell": {"a": 5.735, "c": 9.425}, "sites": [["Ag", "2a", 0, 0, 0], ["Ga", "2b", 0, 0, 0.5], ["Si", "2c", 0, 0.5, 0.25], ["S", "8g", 0.2093, 0.253, 0.3617]], "relaxed_in": "r²SCAN", "starting_structure": "a calculated one from the Alexandria database"}, "ground_state": {"method": "r²SCAN", "program": "our DFT code", "energy_above_hull_meV_per_atom": 0, "magnetic_order": "none"}, "run_times": {"this_property": ["Our DFT code, r²SCAN single point with Bader charges (7 atoms, 245 k-points): 13 s on 4 vCPUs (AMD EPYC)."]}}